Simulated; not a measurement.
{"formula": "TaPt3", "space_group": "P2_1/m", "property": "relaxed structure and ground state", "method": {"name": "optB86b-vdW", "program": "VASP 6.6.1", "in_general": "The crystal is relaxed with density functional theory in VASP, a plane-wave PAW code, using optB86b-vdW, a nonlocal van der Waals functional, with spin. DFT starts from a learned potential's guess (PET-MAD or PET-OMat) where that lies near the starting structure, and from the starting structure too where the guess goes far. A few collinear magnetic orders are tried wherever a moment survives, and the relaxation keeps the starting symmetry unless such an order lowers it. All this is at 0 K, for perfectly ordered crystals, without zero-point energy, spin–orbit coupling or a Hubbard U. VASP gives the energies, forces and stresses, and our own optimiser moves the atoms and the cell, with the stress corrected for the finite cutoff."}, "values": {"volume_Å3_per_atom": 15.65, "density_g_per_cm3": 20.32, "formation_energy_eV_per_atom": -0.73, "band_gap_eV": 0.0, "magnetic_order": "none"}, "structure": {"cell": {"a": 4.9, "b": 5.57, "c": 9.336, "beta": 100.62}, "sites": [["Ta", "2e", 0.1213, 0.25, 0.3774], ["Ta", "2e", 0.2878, 0.25, 0.8728], ["Pt", "2e", 0.7075, 0.25, 0.1281], ["Pt", "2e", 0.892, 0.25, 0.6242], ["Pt", "4f", 0.2084, 0.0013, 0.1229], ["Pt", "4f", 0.38, -0.0012, 0.6257]], "relaxed_in": "optB86b-vdW", "starting_structure": "a measured one from the Crystallography Open Database", "before_relaxation": {"space_group": "P2_1/m", "cell": {"a": 4.869, "b": 5.537, "c": 9.267, "beta": 100.59}, "sites": [["Ta", "2e", 0.125, 0.25, 0.375], ["Ta", "2e", 0.2917, 0.25, 0.875], ["Pt", "2e", 0.7083, 0.25, 0.125], ["Pt", "2e", 0.875, 0.25, 0.625], ["Pt", "4f", 0.2083, 0, 0.125], ["Pt", "4f", 0.375, 0, 0.625]]}}, "measured": ["Measured at an unlisted temperature: a = 4.869 Å, b = 5.537 Å, c = 9.267 Å and β = 100.59° (Transactions of the Metallurgical Society of AIME 233, 855, 1965; COD 1523695). The relaxed volume is 2.0% larger. In the measured cell, the relaxed fractional coordinates put every atom within 0.09 Å of its measured place."], "notes_on_the_results": {"notes": ["Relaxed TaPt₃: space group P2_1/m, 16 atoms in the primitive cell, 15.65 Å³ per atom, 20.32 g/cm³", "Neighbours: Ta1 has 12 Pt at 2.74 to 2.85 Å [anticuboctahedron]. Ta2 has 12 Pt at 2.74 to 2.85 Å [cuboctahedron]. Pt1 has 8 Pt at 2.78 to 2.83 Å and 4 Ta (2 at 2.78, 1 at 2.79 and 1 at 2.85 Å) [cuboctahedron]. Pt2 has 4 Ta (2 at 2.74 and 2 at 2.79 Å) and 8 Pt at 2.77 to 2.87 Å [anticuboctahedron]. Pt3 has 8 Pt at 2.77 to 2.86 Å and 4 Ta at 2.80 to 2.85 Å [cuboctahedron]. Pt4 has 8 Pt at 2.77 to 2.87 Å and 4 Ta (2 at 2.80, 1 at 2.81 and 1 at 2.82 Å) [anticuboctahedron]. The shortest Ta–Ta distance is 3.93 Å.", "Formation energy: −0.730 eV per atom, from bcc Ta (space group Im-3m) and fcc Pt (space group Fm-3m).", "Magnetism: no moments. No lower state came from starting with parallel spins.", "Band gap (optB86b-vdW): none, so it is a metal. The density of states at the Fermi level, averaged over about 0.1 eV, is 0.36 per eV per atom."]}, "run_times": {"this_calculation": ["The learned potential PET-MAD, first guess at the structure, which DFT may not use (16 atoms): 11 s on 4 vCPUs (AMD EPYC).", "VASP, optB86b-vdW single point, 4 runs (16 atoms): from 64 s (24 k-points, spin-polarised, light settings) to 3.1 min (192 k-points) on 32 vCPUs (AMD EPYC), summing to 8.8 min.", "The learned potential PET-OMat, finite-difference Hessian to precondition DFT's relaxation (16 atoms): 10 s on 4 vCPUs (Intel Xeon).", "VASP, optB86b-vdW relaxation (16 atoms, 90 k-points, 4 steps): 8.9 min on 32 vCPUs (AMD EPYC).", "VASP, optB86b-vdW single point with band energies (16 atoms, 192 k-points, bands at 168 k-points): 12 min on 32 vCPUs (Intel Xeon).", "Together these used 16 vCPU-hours."]}}